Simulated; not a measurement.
{"step": "CH3OH* → CH3O* + H*", "covered_by": "(EtCp)*, 3 in the cell, or 1.7 a nm²", "abbreviations": {"EtCp": "ethylcyclopentadienyl, C7H9"}, "face": "Rh(211)", "about": "Part of a network of reactions for the thermal atomic layer deposition of Rh on itself. The slab was cut from the crystal at rev-vdW-DF2's lattice (a = 3.811 Å), and is 8.4 Å thick, with its lowest 50% of atoms held. It has (111) terraces three atoms wide, between (100) steps. In rev-vdW-DF2's tests of this slab with Cl, CO and an adatom, a finer k-mesh than the energies' moved an energy of adsorption by up to 0.02 eV (1.3%), a wider cell (where the site was the same) by 0.006 eV (0.4%), and more held layers by 0.03 eV (1.7%), where the percentages are of those energies' mean size. The clean slab has no moment in rev-vdW-DF2, but r²SCAN+rVV10 has a magnetic state that is 2 meV an atom lower, which isn't used.", "method": "Plane-wave PAW DFT in our DFT code. rev-vdW-DF2 made the structures and vibrations, from starts that learned potentials proposed, and r²SCAN+rVV10, optB88-vdW and RPBE are single points on those structures. optB88-vdW is close kin to rev-vdW-DF2, so their agreement shows little. RPBE has no dispersion, so it binds large fragments too weakly, to the slab and to each other. A star marks what is adsorbed. Energies are electronic, with no zero-point energy unless they say so. PET-MAD ran with D3 dispersion. The slab is Rh120, with its lowest 60 atoms held, in a cell of 1.78 nm² by 25 Å, with a dipole correction. Its k-mesh is 2×2 shifted for structures and 2×2 shifted for energies, which are extrapolated from a Gaussian smearing of 0.2 eV. Each energy had a search for lower electronic states. rev-vdW-DF2's also tested for a magnet, and the other methods have spin only where it found one. In a bond or a structure the slab's atoms are marked (s) and the layer's (l), and z is from the slab's highest atom under the layer alone. Atoms count as bonded within 1.22 times the sum of their covalent radii plus 0.1 Å, and hollows of different stacking aren't told apart. Wavenumbers are with the slab held still, so by the reduced mass the stretch of a bond to one of its atoms is too low, by up to about half where that atom is much the lighter. The layer is held still too, so the stretch of a heavy atom's bond to one of its light atoms can be several times too low. The layer's copies are spectators, and whatever the equation names is added to them. Every structure has that same count, which stay whole on the slab but are arranged anew, and its energy is taken against the layer alone, as its own search arranged it, which needn't be the lowest way. What is added can squeeze the spectators into the rest of a small cell, which can cost more than on a wide face at this coverage. Only a metal atom that is added, bare or in a complex, may bond to spectators, and not if one of its ligands is their like. Any other bond to one counts as another species, and so as another step. Whether such a layer would form, or last at a process's temperature, isn't tested here. Each reactant and product is at its lowest found, in a cell of its own with the whole layer.", "the_layer_alone_in_rev-vdW-DF2": {"copies_by_their_bonds": {"C to 1 Rh (×5)": 3}}, "search": "The learned potential PET-MAD began 18 scans and 40 guesses with the bonds half made, tried tops in 64 further arrangements of the spectators, and refined the lowest. DFT tried 3 of its lowest paths, and a lower one may exist. Moves between sites, of the spectators too, are taken to be faster than the step.", "known_errors": ["Against 15 barriers of small molecules on Ru, Rh, Ir and NiAl, derived from measurements (three are those of functionals that match molecular beams, one of them RPBE), the mean absolute error was 0.41 eV (46% of the mean size) in rev-vdW-DF2, 0.50 (55%) in r²SCAN+rVV10, 0.35 (39%) in optB88-vdW and 0.16 (18%) in RPBE. On average rev-vdW-DF2 put the 7 from the gas 0.56 eV (77%) too low, the 5 splittings on the surface 0.29 eV (31%) too low and the 3 recombinations 0.28 eV (22%) too high. In rev-vdW-DF2, 29 differences between them of over 0.2 eV (0.87 on average) were 58% off, and 86% had the right sign. So rev-vdW-DF2 missed our pass mark (0.2 eV and 25%, with differences under 50% off and 85% right in sign). RPBE met it. Trends between faces are barely tested. No measured case had a halogen, a precursor or a large ligand, or was on Mo or a silicide.", "That check is of clean faces. Among spectators only two values were checked, water's binding among O on Ru and CO's barrier to burning among O on Rh (with 0.44 of a layer, against the measured 0.5), and the mean absolute error was 0.18 eV (20% of the mean size) in rev-vdW-DF2, 0.33 (37%) in r²SCAN+rVV10, 0.18 (21%) in optB88-vdW and 0.27 (30%) in RPBE. These are too few for a pass.", "A lower arrangement may exist. A fragment that is no step's reactant has seldom had such a start.", "Of 161 random states and tops on covered faces, a search twice as long from another seed found one lower by over 0.1 eV for 29 (18%), by 1.12 eV at most, and only a higher one for 25. It found one for 1 of the 2 that had none.", "In 14 random cases with no spin in the narrower cells, VASP's r²SCAN+rVV10 gave the saddles' heights over their two ends within 0.008 eV of this program's on average (1.0% of their mean size), and 0.04 eV at worst."], "outcome": "The top is a saddle that was converged on DFT's forces, with a negative curvature along its mode. DFT relaxations from its two sides gave the structures before and after it. Those could stop at 0.05 eV/Å, so either may be a shelf and no true minimum.", "top_above_the_reactants_eV": {"covered": {"rev-vdW-DF2": 0.57, "r²SCAN+rVV10": 0.59, "optB88-vdW": 0.63, "RPBE": 0.73, "range": "0.16 eV, 25% of their mean size (0.06 eV without RPBE)"}, "clean": {"rev-vdW-DF2": 0.51, "r²SCAN+rVV10": 0.54, "optB88-vdW": 0.58, "RPBE": 0.71}}, "top_above_the_free_molecule_eV": {"covered": {"rev-vdW-DF2": -0.19, "r²SCAN+rVV10": -0.32, "optB88-vdW": -0.18, "RPBE": 0.7, "range": "1.02 eV, 294% of their mean size (0.14 eV without RPBE)", "signs": "differ, but only by RPBE's"}, "clean": {"rev-vdW-DF2": -0.31, "r²SCAN+rVV10": -0.44, "optB88-vdW": -0.28, "RPBE": 0.51}}, "top_above_the_products_eV": {"covered": {"rev-vdW-DF2": 1.08, "r²SCAN+rVV10": 1.19, "optB88-vdW": 1.12, "RPBE": 1.15, "range": "0.11 eV, 10% of their mean size (0.11 eV without RPBE)"}, "clean": {"rev-vdW-DF2": 1.03, "r²SCAN+rVV10": 1.14, "optB88-vdW": 1.09, "RPBE": 1.12}}, "reaction_energy_eV": {"covered": {"rev-vdW-DF2": -0.51, "r²SCAN+rVV10": -0.6, "optB88-vdW": -0.48, "RPBE": -0.42, "range": "0.18 eV, 36% of their mean size (0.12 eV without RPBE)", "signs": "agree"}, "clean": {"rev-vdW-DF2": -0.51, "r²SCAN+rVV10": -0.6, "optB88-vdW": -0.51, "RPBE": -0.41}}, "rise_of_the_top_from_the_clean_face_eV": {"rev-vdW-DF2": 0.11, "r²SCAN+rVV10": 0.12, "optB88-vdW": 0.09, "RPBE": 0.19, "range": "0.10 eV, 78% of their mean size (0.03 eV without RPBE)", "signs": "agree"}, "rates": {"about": "By transition-state theory, at kT/h over the highest in free energy of the top and the two sides, with no tunnelling, diffusion or count of equivalent paths. Where two fragments meet, a constant is per site, and is to be multiplied by both coverages. The adsorbate's atoms vibrate harmonically on a rigid slab, with imaginary modes and those under 50 cm⁻¹ raised to that, which understates the entropy of what is loosely bound. They leave out the layer's own vibrations and the entropy of its arrangements.", "°C": [200, 300, 400], "forward": {"rev-vdW-DF2_zero_point_change_to_the_top_eV": -0.22, "rev-vdW-DF2_prefactor_over_the_top_at_300_°C_per_s": "3.3e+12", "log10_rate_constant_per_s": {"rev-vdW-DF2": [8.8, 9.5, 10.0], "r²SCAN+rVV10": [8.6, 9.3, 9.9], "optB88-vdW": [8.1, 8.9, 9.5], "RPBE": [7.1, 8.1, 8.8], "range": [1.7, 1.4, 1.2], "range_without_RPBE": [0.7, 0.6, 0.5]}}, "backward": {"rev-vdW-DF2_zero_point_change_to_the_top_eV": -0.1, "rev-vdW-DF2_prefactor_over_the_top_at_300_°C_per_s": "2.3e+13", "log10_rate_constant_per_s": {"rev-vdW-DF2": [2.9, 4.8, 6.1], "r²SCAN+rVV10": [1.7, 3.8, 5.3], "optB88-vdW": [2.5, 4.4, 5.8], "RPBE": [2.1, 4.2, 5.6], "range": [1.2, 1.0, 0.8], "range_without_RPBE": [1.2, 1.0, 0.8]}}, "from_the_gas": {"about": "Of an ideal gas that is trapped at every collision, and then either leaves or takes this step, on 15 sites a nm². It assumes a free way to where the path begins, which may be a ready hole in the layer, so the real chance may be orders of magnitude lower.", "collisions_per_site_and_s_at_10_Pa": [14000.0, 13000.0, 12000.0], "log10_chance_per_collision_if_the_way_in_is_free": {"rev-vdW-DF2": [-0.2, -0.4, -0.7], "r²SCAN+rVV10": [0.0, -0.1, -0.1], "optB88-vdW": [-0.2, -0.5, -0.7], "RPBE": [-9.2, -8.1, -7.2], "range": [9.2, 8.0, 7.1], "range_without_RPBE": [0.2, 0.4, 0.6]}}}, "in_rev-vdW-DF2": {"apart": {"CH3OH*": "O to 1 Rh", "CH3O*": "O to 2 Rh", "H*": "H to 2 Rh"}, "along_the_path": {"before": {"eV_against_the_top_on_the_structures_mesh": -0.47, "parting_O5–H6_Å": 1.0, "bonded": "O to 1 Rh"}, "top": {"eV_against_the_top_on_the_structures_mesh": 0.0, "parting_O5–H6_Å": 1.37, "bonded": "O to 2 Rh"}, "after": {"eV_against_the_top_on_the_structures_mesh": -0.92, "parting_O5–H6_Å": 3.12, "bonded": "O to 2 Rh; H to 3 Rh"}}, "at_the_top": {"bonds_to_the_slab_Å": {"O5–Rh(s)": [2.18, 2.21]}, "own_bonds_Å": {"C1–H2": 1.1, "C1–H3": 1.1, "C1–H4": 1.1, "C1–O5": 1.43}, "bader_charge_e": -0.27, "bader_charges_e": {"C1": 0.47, "H2": 0.01, "H3": 0.02, "H4": 0.01, "O5": -0.99, "H6": 0.2}, "work_function_eV": {"the_layer_alone": 3.95, "with_it": 3.82}, "wavenumbers_cm-1": "1224i 79 102 130 223 259 285 360 833 969 1117 1125 1390 1425 1430 2906 2973 2997", "to_the_nearest_spectators_Å": ["H4–H(l) 2.36", "H2–H(l) 3.42", "H2–H(l) 3.49"], "structure_Å": "C1 0.00 0.00 2.37; H2 0.53 0.97 2.44; H3 -0.89 0.02 3.02; H4 0.67 -0.81 2.70; O5 -0.39 -0.22 1.01; H6 0.55 0.02 0.05; Rh(s) -2.00 0.82 -0.03; Rh(s) -1.45 -1.86 -0.01; H(l) 2.25 -2.33 1.82; H(l) 0.59 4.28 1.60; H(l) -1.74 3.61 2.61"}}, "notes": ["Some of the clean face's values are from a cell of another width."], "doubts": ["The barrier to getting through the layer from the gas has no estimate here, and may be what limits this step."], "run_times": ["a search for a fragment's layers with the learned potential PET-MAD (280 atoms): 9,642 s on 16 vCPUs (AMD EPYC).", "anneals by molecular dynamics, and relaxations with a learned potential, and not DFT (168 atoms): 119 s on one shared H100.", "relaxations with a learned potential, and not DFT (168 atoms): 2 s on one shared H100.", "rev-vdW-DF2 relaxation of a slab in our DFT code, 4 runs (168 atoms): 383 to 603 s each on 16 vCPUs (AMD EPYC).", "rev-vdW-DF2 single point on a slab in our DFT code, with a search for lower electronic states, 4 runs (168 to 174 atoms): 90 to 1,055 s each on 16 vCPUs (AMD EPYC, Intel Xeon).", "a search for a fragment's poses with the learned potential PET-MAD (126 atoms): 472 s on 16 vCPUs (AMD EPYC).", "a search for a step's saddles with the learned potential PET-MAD, 2 runs (126 to 174 atoms): 1,041 to 1,827 s each on 16 vCPUs (Intel Xeon).", "a search for a fragment's poses among spectators with the learned potential PET-MAD (174 atoms): 979 s on 16 vCPUs (AMD EPYC).", "rev-vdW-DF2 search for a saddle and its ends in our DFT code, with the learned potential PET-MAD choosing the steps (174 atoms): 4,726 s on 16 vCPUs (Intel Xeon).", "r²SCAN+rVV10 single point on a slab in our DFT code, with a search for lower electronic states, 2 runs (168 to 174 atoms): 269 to 410 s each on 16 vCPUs (AMD EPYC, Intel Xeon).", "optB88-vdW single point on a slab in our DFT code, with a search for lower electronic states, 2 runs (168 to 174 atoms): 128 to 238 s each on 16 vCPUs (Intel Xeon).", "RPBE single point on a slab in our DFT code, with a search for lower electronic states, 2 runs (168 to 174 atoms): 93 to 163 s each on 16 vCPUs (AMD EPYC, Intel Xeon).", "rev-vdW-DF2 force constants of an adsorbate by finite differences in our DFT code (174 atoms): 2,473 s on 16 vCPUs (Intel Xeon)."]}